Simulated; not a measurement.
{"formula": "TiCo2", "space_group": "P6_3/mmc", "property": "magnetic moments under pressure", "method": {"name": "r²SCAN, from cells of slightly less and more volume with the shape and atoms relaxed, at 0 K", "program": "dft", "known_error": "In our tests of r²SCAN on three strongly magnetic metals, the net moment's fall with pressure was within 12% of the measured one in two of them, but three times too small in YFe₂, and in 29 crystals whose d ln m/d ln V was 1 or more, another meta-GGA found no magnetic order in half, and typically differed by a factor of two in the rest."}, "notes": ["The remaining notes are on the crystal's structure and ground state.", "r²SCAN puts the magnetic metals Cr, Fe and Co too low in energy beside many of their compounds, so one that has been made can seem unstable, most of all where that element is among its competing phases.", "r²SCAN can give a metal moments that are too large, or that the real one lacks, and can choose the wrong order."], "caution": "The crystal's structure or ground state is in some doubt; see the notes after the results.", "structure": {"cell": {"a": 4.733, "c": 15.403}, "sites": [["Ti", "4e", 0, 0, 0.0942], ["Ti", "4f", "1/3", "2/3", 0.1554], ["Co", "4f", "1/3", "2/3", 0.6254], ["Co", "6g", 0.5, 0, 0], ["Co", "6h", 0.836, 0.672, 0.25]], "relaxed_in": "r²SCAN", "starting_structure": "a calculated one from the Materials Project"}, "values": {"log_moment_slope_with_log_volume": 1.67, "hydrostatic_bulk_modulus_GPa": 174}, "ground_state": {"method": "r²SCAN", "program": "dft", "energy_above_hull_meV_per_atom": 50, "magnetic_order": "ferrimagnetic", "kind_of_order_is_decided_in_this_method": false}, "notes_on_the_results": {"notes": ["With 2% less and more volume (steps of 0.02 in ln V), and the shape and atoms relaxed, in the same magnetic order, the pressure changes by +3.63 and −3.34 GPa, which is a bulk modulus of 174 GPa. Each 1% of volume changes a by 0.34% and c by 0.33%.", "The integral of the spin density's size, which is 1.45 μB per atom, changes by −3.41% when squeezed and by +3.27% when stretched, so d ln m/d ln V is 1.67. The net moment changes by −0.042 and +0.032 μB per formula unit.", "The remaining notes are on the crystal's structure and ground state.", "The magnetic order is undecided, since a search that included doubled cells couldn't be completed, and an order in one may lie lower."]}, "run_times": {"this_property": ["r²SCAN relaxation in a fixed cell, 5 runs (24 atoms, 484 k-points, spin-polarised): from 59 s to 82 s (both of those: 3 steps) on 16 vCPUs (AMD EPYC), summing to 6.1 min."]}}